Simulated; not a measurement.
{"formula": "Hg2Mn2SF6", "space_group": "Fd-3m", "property": "relaxed structure and formation energy", "method": {"name": "r²SCAN+U (U = 1.7 eV on Mn)", "program": "dft", "known_error": "On oxides and halides with a U in our tests, it missed measured formation enthalpies by 0.03 eV per atom and volumes by 1% on average. Its competing phases and elements may have used any of our builds. Put on one zero, their energies agreed within 0.13 meV per atom in nine of ten, but about one magnetic run in fifty ended in another state."}, "notes": ["A learned potential took the relaxation's first steps, and DFT finished it. No distortion of lower symmetry was looked for, except any that an order of spins or orbitals brings, so the crystal may be unstable against one.", "The values with spin–orbit coupling rest on a further run, with no atom moved and the spins started along c. All the others leave it out.", "The hull is built from a list of measured and predicted phases of these elements, in the same method. Most of those were relaxed by a learned potential and then loosely by DFT, which in a few left the potential's cell as it was.", "The energies of the metals with a U, and of O₂, F₂ and Cl₂, each have a shift that is fitted to measured formation enthalpies.", "In our tests on fluorides of Cr and Co, the method favoured the metal's higher valence by about 0.2 eV per metal atom, which bears on the energy above the hull.", "Our list of phases has no other structure of this formula, so none was compared.", "In our tests on five chlorides and bromides, the gap in r²SCAN with a U was up to 1.5 eV too narrow. We have tested no fluoride, whose gap may be several eV too narrow.", "r²SCAN+U can choose the wrong magnetic order, or give one to a crystal that really has none."], "caution": "Some of these results are doubtful; see the notes after them.", "values": {"formation_energy_eV_per_atom": -2.159, "energy_above_hull_meV_per_atom": 0, "band_gap_eV": 0.18, "gap_is_direct": true, "least_direct_gap_eV": 0.18, "density_g_per_cm3": 6.54, "volume_Å3_per_atom": 15.18, "magnetic_order": "antiferromagnetic", "kind_of_order_is_decided_in_this_method": true, "net_moment_μB_per_formula_unit": 0.0, "formation_energy_with_spin_orbit_eV_per_atom": -2.157, "band_gap_with_spin_orbit_eV": 0.18, "dimensions_of_bonding": 3, "is_polar": false, "nearest_neighbours_Å": {"Mn–F": 2.12, "Hg–S": 2.38}, "neighbours": {"Hg": "2 S at 2.38 Å (180° apart) and 6 F at 2.73 Å", "Mn": "6 F at 2.12 Å [MnF₆ octahedron, angles 85 to 95°]", "S": "4 Hg at 2.38 Å", "F": "2 Mn at 2.12 Å (133° apart) and 2 Hg at 2.73 Å"}, "shortest_distances_of_other_pairs_Å": {"Hg–Hg": 3.89, "Hg–Mn": 3.89, "Mn–Mn": 3.89}, "lowest_mixture_of_other_formulas": [{"formula": "Mn2F5", "space_group": "P-1", "share_of_atoms": 0.318, "formation_energy_eV_per_atom": -2.855, "structure_is_from": "our own calculations"}, {"formula": "Hg3S2F2", "space_group": "I2_13", "share_of_atoms": 0.318, "formation_energy_eV_per_atom": -0.905, "structure_is_from": "the Materials Project"}, {"formula": "MnF2", "space_group": "P4_2/mnm", "share_of_atoms": 0.273, "formation_energy_eV_per_atom": -2.953, "structure_is_from": "the Materials Project"}, {"formula": "HgF", "space_group": "I4/mmm", "share_of_atoms": 0.091, "formation_energy_eV_per_atom": -1.368, "structure_is_from": "the Materials Project"}], "energy_above_that_mixture_meV_per_atom": -33}, "measured": ["Measured at an unlisted temperature: a = 10.955 Å (Bernard et al., Journal of Solid State Chemistry 14, 328, 1975; COD 1534256). The relaxed volume is 1.6% larger. In the measured cell, the relaxed fractional coordinates put every atom within 0.09 Å of its measured place.", "Measured: volume 14.94 Å³/atom (diffraction)."], "structure": {"origin_choice": 2, "cell": {"a": 11.013}, "sites": [["Hg", "16c", 0, 0, 0], ["Mn", "16d", 0.5, 0.5, 0.5], ["S", "8a", 0.125, 0.125, 0.125], ["F", "48f", 0.4233, 0.125, 0.125]], "relaxed_in": "r²SCAN+U (U = 1.7 eV on Mn)", "before_relaxation": {"source": "a measured one from the Crystallography Open Database", "space_group": "Fd-3m", "origin_choice": 2, "cell": {"a": 10.955}, "sites": [["Hg", "16c", 0, 0, 0], ["Mn", "16d", 0.5, 0.5, 0.5], ["S", "8a", 0.125, 0.125, 0.125], ["F", "48f", 0.4315, 0.125, 0.125]]}}, "notes_on_the_results": {"notes": ["Through its 2 S and 6 F, Hg shares edges with 6 Hg and 6 Mn. Through its 6 F, Mn shares edges with 6 Hg, and corners with 6 Mn (Mn–F–Mn 133°).", "The formation energy is relative to solid Hg, Mn's fitted energy, orthorhombic S₈ and F₂'s fitted energy.", "The relaxed crystal is itself among the listed phases, one from the Materials Project, and the Materials Project or the COD lists a sample in its space group.", "Occupations of the d shells' natural orbitals, out of 1 for each spin, with U = 1.7 eV on Mn: Mn, majority 1.00 × 3, 0.99 × 2 and minority 0.07 × 2, 0.02 × 3.", "The electrons with a U may settle in several states, and this is the lowest that a search found in this cell.", "The band gap is direct, at Γ.", "Spin–orbit coupling changes the gap by at most a third, and on average narrows the direct gaps by under a third of the least one, so the bands are taken not to be inverted by it."]}, "run_times": {"relaxation_and_ground_state": ["r²SCAN+U single point, 6 runs (22 atoms, spin-polarised): from 10 s (16 k-points, light settings) to 16 s (108 k-points, light settings) on 4 vCPUs (AMD EPYC), summing to 80 s.", "r²SCAN+U single point, 7 runs (spin-polarised): from 13 s (22 atoms, 7×7×7 k-mesh) to 45 s (44 atoms, 54 k-points, light settings) on 16 vCPUs (AMD EPYC), summing to 2.5 min.", "r²SCAN+U search for the lowest filling of the orbitals, 2 runs (22 atoms, 2×2×2 k-mesh, spin-polarised, light settings): 18 to 57 s each on 4 vCPUs (AMD EPYC).", "r²SCAN+U relaxation (22 atoms, 5×5×5 k-mesh, spin-polarised, 5 steps): 19 s on 16 vCPUs (AMD EPYC).", "r²SCAN+U single point with band energies, 3 runs (22 atoms, spin-polarised): from 15 s (4×4×4 k-mesh, bands at 12 k-points) to 40 s (5×5×5 k-mesh, bands at 92 k-points) on 16 vCPUs (AMD EPYC), summing to 73 s.", "r²SCAN+U+SOC single point with band energies, 2 runs (22 atoms, 4×4×4 k-mesh): 3.2 min (bands at 12 k-points) and 11 min (with a search for the band edges over many further k-points) on 16 vCPUs (AMD EPYC).", "Together these used 5.2 vCPU-hours."]}}